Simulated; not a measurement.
{"formula": "RbKCdCl4", "space_group": "I4mm", "property": "effective masses", "method": {"name": "r²SCAN+rVV10 without spin–orbit coupling or phonons, as the bare bands' conductivity masses, averaged over each edge's carriers at 300 K", "program": "The DFT code and BoltzTraP2 26.3.1", "known_error": "In our tests against HSE06 with spin–orbit coupling, r²SCAN's mean masses were 8% off for the electrons of 12 semiconductors and 13% off for the holes of nine, which were mostly too light."}, "notes": ["A carrier's mass is the harmonic mean over directions.", "The distance to the next band is the least at one k-point, among the states within 0.1 eV of the edge.", "Coordinates of k are in the reciprocal axes of the conventional cell.", "The remaining notes are on the crystal's structure and ground state.", "The gap of a halide in r²SCAN+rVV10 is typically 25 to 35% too narrow, by our tests."], "structure": {"cell": {"a": 5.157, "c": 15.826}, "sites": [["Rb", "2a", 0, 0, 0], ["K", "2a", 0, 0, 0.2773], ["Cd", "2a", 0, 0, 0.6378], ["Cl", "2a", 0, 0, 0.4737], ["Cl", "2a", 0, 0, 0.8015], ["Cl", "4b", 0, 0.5, 0.1418]], "relaxed_in": "r²SCAN+rVV10", "starting_structure": "a calculated one from the Alexandria database"}, "values": {"electron_mass_mₑ": 0.51, "electron_masses_by_direction_mₑ": {"in the ab plane": 0.42, "along c": 0.95}, "electron_density_of_states_mass_mₑ": 0.53, "effective_density_of_conduction_states_at_300_K_per_cm3": 9.7e+18, "conduction_bottom_at": "Γ", "distance_to_the_next_conduction_band_eV": 1.9, "hole_mass_mₑ": 1.9, "hole_masses_by_direction_mₑ": {"in the ab plane": 1.3, "along c": 16}, "hole_density_of_states_mass_mₑ": 4.7, "effective_density_of_valence_states_at_300_K_per_cm3": 2.5e+20, "valence_top_at": "zone-boundary point k = (0.5, 0.5, 0.5)", "distance_to_the_next_valence_band_eV": 0.01}, "ground_state": {"method": "r²SCAN+rVV10", "program": "dft", "energy_above_hull_meV_per_atom": 37, "magnetic_order": "none"}, "run_times": {"this_property": ["r²SCAN+rVV10 single point with band energies, 3 runs (7 atoms, 75 k-points): from 5 s (bands at 1 k-point) to 23 s (bands at 59 k-points) on 4 vCPUs (Intel Xeon), summing to 47 s.", "r²SCAN+rVV10 single point with band energies, 4 runs (7 atoms, 75 k-points): from 11 s (bands at 320 k-points) to 21 s (bands at 251 k-points) on 16 vCPUs (Intel Xeon), summing to 71 s.", "BoltzTraP2, band interpolation and Boltzmann transport (7 atoms, 5 bands, 488 irreducible k-points): 14 s on 4 vCPUs (AMD EPYC).", "Together these used 23 vCPU-minutes."]}}